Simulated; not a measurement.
{"formula": "RbTlGeO3", "space_group": "P-1", "property": "electric field gradients and quadrupole couplings", "method": {"name": "r²SCAN", "program": "dft", "known_error": "In our tests on 74 crystals, 83 quadrupole couplings of various elements lay typically 10% from the measured ones, and within 25% four times in five, though small ones can be far off."}, "notes": ["The gradients are for atoms at rest. Vzz is the tensor's principal value of largest size. A coupling is the size of eQVzz/h, for the isotope's tabulated quadrupole moment Q (Stone, IAEA, INDC(NDS)-0833, 2021). A site's number counts its element's sites in the structure's order.", "Spin–orbit coupling is left out, which can move the gradients at and beside Tl. In our tests it moved some heavy elements' by next to nothing, and Bi's in Bi₂Se₃ by over half.", "We haven't compared a gradient at Tl with measurement, so the known error doesn't cover it.", "The remaining notes are on the crystal's structure and ground state.", "The gap in r²SCAN is typically 20 to 30% too narrow, by our tests."], "caution": "Some of these results are doubtful; see the notes after them.", "structure": {"cell": {"a": 6.249, "b": 6.696, "c": 7.623, "alpha": 58.93, "beta": 86.06, "gamma": 66.01}, "sites": [["Rb", "2i", 0.2704, 0.2295, 0.2714], ["Tl", "2i", 0.3767, 0.4003, 0.7451], ["Ge", "2i", 0.01, 0.1069, 0.7981], ["O", "2i", 0.0474, 0.7877, 1.016], ["O", "2i", 0.2495, 0.7549, 0.3729], ["O", "2i", 0.2559, 0.1254, 0.6889]], "relaxed_in": "r²SCAN", "starting_structure": "a calculated one from the Open Quantum Materials Database"}, "values": {"sites": {"Rb": {"Vzz_1e21_V_per_m2": 4.05, "asymmetry": 0.74, "Vzz_axis": "at 49° to its shortest bond (to O)", "isotope": "87Rb", "quadrupole_coupling_size_MHz": 13.1, "highest_NQR_line_MHz": 7.1}, "Tl": {"Vzz_1e21_V_per_m2": -15.7, "asymmetry": 0.41}, "Ge": {"Vzz_1e21_V_per_m2": 12.6, "asymmetry": 0.71, "isotope": "73Ge", "quadrupole_coupling_size_MHz": 59.7, "highest_NQR_line_MHz": 9.54}, "O1": {"Vzz_1e21_V_per_m2": -8.54, "asymmetry": 1.0, "isotope": "17O", "quadrupole_coupling_size_MHz": 5.29, "highest_NQR_line_MHz": 1.4}, "O2": {"Vzz_1e21_V_per_m2": 9.14, "asymmetry": 0.14, "isotope": "17O", "quadrupole_coupling_size_MHz": 5.66, "highest_NQR_line_MHz": 1.69}, "O3": {"Vzz_1e21_V_per_m2": 9.72, "asymmetry": 0.42, "isotope": "17O", "quadrupole_coupling_size_MHz": 6.02, "highest_NQR_line_MHz": 1.75}}}, "ground_state": {"method": "r²SCAN", "program": "dft", "energy_above_hull_meV_per_atom": 27, "magnetic_order": "none"}, "notes_on_the_results": {"notes": ["Where the asymmetry is near 1, Vzz's sign and axis say little.", "The remaining notes are on the crystal's structure and ground state.", "The crystal's relaxation moved far from the starting structure."]}, "run_times": {"this_property": ["r²SCAN single point with electric field gradients (12 atoms, 180 k-points): 11 s on 16 vCPUs (Intel Xeon)."]}}